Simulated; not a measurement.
{"property": "segregation of a dopant, solute or vacancy to a planar fault", "host": "Os", "host_structure": "hcp", "fault": "I2 stacking fault on (0 0 0 1)", "guest": "Zr on a site of Os", "series": ["Guests on sites of Os at the I2 stacking fault on (0 0 0 1) in hcp Os"], "definition": "A segregation energy is that of the cell with the guest at a site, less that with it at the reference, 11.9 Å from the fault's middle. A negative one means that the fault binds the guest.", "method": "r²SCAN, with plane waves and PAW, in a fixed periodic cell of 144 sites, in which the faults lie 26 Å apart and the guest 9.5 Å from its images. The learned potential PET-MAD, which knows no charge, relaxed 15 starts, with the guest or its neighbours pushed off each site. r²SCAN relaxed every atom, from each ideal site, keeping each start's symmetry. The plane waves faded out smoothly about a cutoff of 540 eV, with Gaussian smearing of 0.2 eV, and energies are taken to zero width. It was relaxed on 4×4×1 k-points, and its energy is on 7×7×2. The DFT code's search for lower electronic states ran on each final structure, on the coarser mesh, and included magnetic ones. PBEsol and RPBE repeated the main sites as single points on r²SCAN's structures, at 330 and 330 eV. The structures were scaled by 0.997 for PBEsol and 1.010 for RPBE, which brings the pure host to that functional's own volume. There is no spin–orbit coupling, and no vibration or temperature. Neighbours are listed out to 3.26 Å, or to 1.22 times the nearest one's distance if that is more.", "known_errors": "No segregation energy has been checked directly. The changes that they imply in an intrinsic fault's energy missed their check against four measured alloys of Cu and Ag, with 5 to 10% of solute: all fell, as measured, but the median error was 75% (8 mJ/m²), and the three of Cu fell too far. Wider or longer cells, or denser k-meshes, moved the energies of ten substitutional solutes in nonmagnetic elemental metals by 0.005 eV (5%) on average, and at most by 0.02. Larger cells weren't tried in compounds. A search with three times the starts and no symmetry changed one of 13 cases drawn at random, none of them an interstitial, by over 0.01 eV. That was Ni in TiN, by 0.06, which can leave its site in several directions. A metal's expansion is an estimate, corrected by the finer mesh's stress and a guessed stiffness, and can differ by 0.05 Å from its relaxed structure's.", "segregation_energy_on_the_site_nearest_the_fault's_middle_eV": {"r2SCAN": -0.715, "PBEsol": -0.636, "RPBE": -0.644}, "agreement": "The methods agree on the sign. They span 0.079, or 12% of their mean size.", "sites": [{"height_ang": -1.13, "segregation_energy_eV": {"r2SCAN": -0.715, "PBEsol": -0.636, "RPBE": -0.644}, "r2SCAN": {"without_the_guest": {"stacking": "cubic", "neighbours_ang": "3 Os at 2.678, 6 Os at 2.738, 3 Os at 2.753", "bader_charge_e": -0.02}, "neighbours_ang": "1 Os at 2.772, 2 Os at 2.777, 3 Os at 2.795, 4 Os at 2.820, 2 Os at 2.823", "move_off_the_site_ang": 0.06, "bader_charge_e": 1.68, "segregation_on_the_coarser_mesh_eV": -0.757}}, {"height_ang": -3.29, "segregation_energy_eV": {"r2SCAN": -0.115, "PBEsol": -0.09, "RPBE": -0.103}, "r2SCAN": {"without_the_guest": {"stacking": "hexagonal", "neighbours_ang": "3 Os at 2.661, 3 Os at 2.678, 6 Os at 2.738", "bader_charge_e": 0.02}, "neighbours_ang": "6 Os at 2.758, 6 Os at 2.779", "move_off_the_site_ang": 0.05, "bader_charge_e": 1.66, "segregation_on_the_coarser_mesh_eV": -0.151}}, {"height_ang": -5.43, "segregation_energy_eV": {"r2SCAN": 0.021}, "r2SCAN": {"without_the_guest": {"stacking": "hexagonal", "neighbours_ang": "3 Os at 2.661, 3 Os at 2.684, 6 Os at 2.738", "bader_charge_e": 0.0}, "neighbours_ang": "3 Os at 2.723, 3 Os at 2.750, 6 Os at 2.783", "move_off_the_site_ang": 0.0, "bader_charge_e": 1.64, "segregation_on_the_coarser_mesh_eV": -0.008}}, {"height_ang": -9.76, "segregation_energy_eV": {"r2SCAN": 0.005}, "r2SCAN": {"without_the_guest": {"stacking": "hexagonal", "neighbours_ang": "6 Os at 2.675, 6 Os at 2.738", "bader_charge_e": 0.0}, "neighbours_ang": "6 Os at 2.743, 6 Os at 2.782", "move_off_the_site_ang": 0.0, "bader_charge_e": 1.65, "segregation_on_the_coarser_mesh_eV": 0.0}}, {"height_ang": -11.91, "role": "the reference", "stands_at_eV": 0.0, "r2SCAN": {"without_the_guest": {"stacking": "hexagonal", "neighbours_ang": "3 Os at 2.673, 3 Os at 2.678, 6 Os at 2.738", "bader_charge_e": 0.0}, "neighbours_ang": "3 Os at 2.737, 3 Os at 2.746, 6 Os at 2.783", "move_off_the_site_ang": 0.0, "bader_charge_e": 1.65}}], "change_in_the_fault's_energy_for_each_percent_of_those_sites_mJ_per_m2": {"about": "It's an estimate for dilute guests spread at random, with no segregation. One part sums the energies on the 6 atomic planes of Os nearest the fault, and is uncertain by about 0.7, from the reference alone. The other is from the fault's own stress, as each per cent changes the lattice by +0.142%, taken as alike along all axes.", "r2SCAN": -32.6, "its_parts": {"from_the_sites": -39.9, "from_the_lattice": 7.3}}, "relaxation_volume_at_the_reference_from_the_cell's_pressure_r2SCAN_ang3": 6.0, "clean_fault_r2SCAN": {"energy_mJ_per_m2": 810, "expansion_along_the_normal_ang": 0.08, "volume_for_each_site_ang3": 14.06}, "perfect_crystal_r2SCAN": {"space_group": "P6_3/mmc (194)", "unstrained_cell_to_which_the_indices_refer": {"a_ang": 2.738, "b_ang": 2.738, "c_ang": 4.318, "alpha": 90.0, "beta": 90.0, "gamma": 120.0}, "bulk_modulus_at_fixed_shape_and_sites_GPa": 427}, "structures_r2SCAN": {"about": "The atoms are those nearest the guest, in Å from it, with z along the fault's normal.", "cell_ang": [[8.214, -4.743, 0.0], [0.0, 9.485, 0.0], [-1.369, -0.79, 25.987]], "at_a_height_of_-1.13_ang": ["Zr 0.000 0.000 0.000", "Os -1.380 -0.797 -2.268", "Os 0.007 1.607 -2.265", "Os 1.395 -0.798 -2.265", "Os 0.013 -1.643 2.259", "Os -1.417 0.833 2.259", "Os 1.434 0.828 2.255", "Os -1.420 -2.434 -0.058", "Os -2.818 -0.013 -0.058", "Os 1.428 -2.433 -0.056", "Os -1.393 2.453 -0.056", "Os 1.400 2.451 -0.056", "Os 2.823 -0.014 -0.056", "Os -2.702 -1.560 2.182", "Os 2.720 -1.562 2.180", "Os 0.007 3.137 2.180", "Os 0.007 -3.137 -2.216", "Os -2.714 1.575 -2.216", "Os 2.728 1.575 -2.217", "Os 0.007 0.004 -4.367", "Os -1.366 -0.788 4.368", "Os 0.006 1.587 4.369", "Os 1.377 -0.788 4.369", "Os -1.331 -3.930 2.203", "Os -4.069 0.813 2.203", "Os 1.353 -3.932 2.199", "Os -2.728 3.138 2.199", "Os -4.101 -2.368 -0.069", "Os 0.004 4.741 -0.069", "Os 4.108 -2.367 -0.069"], "at_the_reference": ["Zr 0.000 0.000 0.000", "Os 0.002 -1.614 2.209", "Os -1.397 0.809 2.209", "Os 1.399 0.808 2.210", "Os 0.003 -1.611 -2.222", "Os -1.393 0.808 -2.222", "Os 1.399 0.808 -2.223", "Os -1.395 -2.406 -0.004", "Os -2.781 -0.005 -0.004", "Os 1.387 2.414 -0.004", "Os 2.784 -0.006 -0.004", "Os 1.400 -2.406 -0.004", "Os -1.384 2.416 -0.004", "Os -2.728 -1.575 2.149", "Os 2.730 -1.576 2.150", "Os 0.001 3.152 2.150", "Os -2.726 -1.574 -2.165", "Os 2.731 -1.574 -2.164", "Os 0.002 3.152 -2.164", "Os 0.000 0.000 4.306", "Os 0.003 0.001 -4.318", "Os -1.364 -3.954 2.166", "Os -4.106 0.796 2.166", "Os 1.366 -3.954 2.165", "Os -2.741 3.160 2.165", "Os 1.368 -3.953 -2.178", "Os -2.739 3.161 -2.178", "Os 2.744 3.161 -2.178", "Os 4.109 0.796 -2.178", "Os 0.003 -4.740 -0.005"]}, "run_times": ["r²SCAN relaxation of the perfect crystal, in the DFT code (2 atoms): 24 s on 8 vCPUs (AMD EPYC).", "r²SCAN relaxation of a fault, with single points of it and of the perfect crystal, in the DFT code (12 atoms): 602 s on 16 vCPUs (AMD EPYC 9755).", "a search of a guest's sites and forms on the learned potential PET-MAD (144 atoms): 75 s on 16 vCPUs (AMD EPYC).", "r²SCAN runs of the wide cell without a guest, in the DFT code, 2 runs (144 atoms): 338 to 1,464 s each on 16 vCPUs (AMD EPYC 9755, Intel Xeon Platinum 8488C).", "r²SCAN relaxation and single point of a guest at one site, in the DFT code, 4 runs (144 atoms): 67 to 112 s each on one H100.", "r²SCAN relaxation and single point of a guest at one site, in the DFT code (144 atoms): 4,587 s on 16 vCPUs (AMD EPYC).", "PBEsol search for the perfect crystal's volume, in the DFT code (2 atoms): 12 s on 8 vCPUs (AMD EPYC).", "PBEsol single points on r²SCAN's structures, in the DFT code, 3 runs (144 atoms): 1,442 to 1,714 s each on 16 vCPUs (AMD EPYC 9755, Intel Xeon 6975P-C).", "RPBE search for the perfect crystal's volume, in the DFT code (2 atoms): 15 s on 8 vCPUs (AMD EPYC).", "RPBE single points on r²SCAN's structures, in the DFT code, 3 runs (144 atoms): 1,030 to 1,606 s each on 16 vCPUs (AMD EPYC 9755)."]}